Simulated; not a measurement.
{"formula": "AlP3", "space_group": "R-3m", "property": "orbital make-up of the electronic states", "method": {"name": "r²SCAN, with Löwdin's projections of the states", "program": "our DFT code", "known_error": "In our tests on 61 crystals, our DFT code and VASP agreed within 0.05 eV on a centre and 1 point on a share nine times in ten, but another choice of orbitals often changes a share by 10 to 60% of itself, and typically moves a centre by 0.1 eV, or by 0.3 for an early metal's d and 0.7 for a metal's p."}, "notes": ["Our DFT code projects the states on free atoms' orbitals, made orthogonal by Löwdin's method, and our own script averages over energy, so counts and shares are approximate.", "A shell's centre is the mean energy of the middle 80% of its filled states, over all its element's atoms, and its marks are the means around their 10% and 90% points. Its count includes its share of the bonds, so a formally empty shell has one too.", "Energies are from the Fermi level, and states are counted down to −17 eV. A shell may have gaps between its marks, so its centre is a mean and needn't be a level. Weight in a distant band can pull a mark far out, and the centre too.", "Densities of states are of both spins, and are converged to about 5%, except beside narrow peaks and in dips. Those at the Fermi level are averaged over about 0.1 eV, so beside a steep edge they take in its tail.", "The rest of the states lies in shells that aren't named, such as most elements' outer s, or in no orbital, as between the atoms."], "structure": {"cell": {"a": 7.141, "c": 9.307}, "sites": [["Al", "6c", 0, 0, 0.2353], ["P", "18h", 0.1557, 0.8443, 0.5574]], "relaxed_in": "r²SCAN", "starting_structure": "a calculated one from the Alexandria database"}, "values": {"filled_shells": {"Al 3p": {"electrons_per_atom": 1.8, "centre_eV": null, "lower_mark_eV": null, "upper_mark_eV": -1.2}, "P 3p": {"electrons_per_atom": 3.5, "centre_eV": -3.92, "lower_mark_eV": -9.3, "upper_mark_eV": -1.0}}, "states_at_the_fermi_level_per_eV_per_atom": 0.034, "mean_states_per_eV_per_atom_in_ranges_from_the_fermi_level": {"−1.5 to 0 eV": 0.44, "−0.3 to 0 eV": 0.045, "0 to 0.3 eV": 0.023, "0 to 1.5 eV": 0.098}, "shares_at_the_fermi_level_percent": {"P 3p": 63, "Al 3p": 4, "the rest": 33}, "states_at_the_fermi_level_per_eV_per_atom_of_its_element": {"Al 3p": 0.006, "P 3p": 0.029}}, "ground_state": {"method": "r²SCAN", "program": "our DFT code", "energy_above_hull_meV_per_atom": 135, "magnetic_order": "none"}, "notes_on_the_results": {"notes": ["Part of Al 3p lies far down, among the s bands, which pull its lower mark down to −13.5 eV, and can pull its centre too, which comes out at −5.31 eV, so neither is given as a value.", "Within 1.5 eV of the Fermi level the density of states, per eV and atom and averaged over about 0.1 eV, is highest (0.73) at −0.85 eV. Within 1.5 eV of the Fermi level it is lowest (0.020) at +0.25 eV."]}, "run_times": {"this_property": ["Our DFT code, r²SCAN single point with density of states (8 atoms, 7×7×7 k-mesh, 13×13×13 k-mesh for the density of states): 4 s on 16 vCPUs (AMD EPYC)."]}}